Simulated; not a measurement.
{"formula": "K2Ni3F8", "space_group": "C2/m", "property": "band gap", "method": {"name": "HSE06, without phonons or spin–orbit coupling", "program": "dft", "known_error": "In our tests on 44 magnetic insulators of 3d metals, HSE06 missed the measured gap, mostly an edge of absorption, by 0.7 eV on average, and was usually too wide."}, "notes": ["The least direct gap is taken within one spin.", "HSE06's band edges were sought on its k-mesh, at points where the ground state's bands lie at or near their edges, and where its own levels pointed to a narrower gap. So a place that symmetry doesn't fix is usually taken from those bands, and is only rough.", "Excitations within a partly filled d shell can absorb light far below this gap.", "Coordinates of k are in the reciprocal axes of the conventional cell.", "The remaining notes are on the crystal's structure and ground state.", "r²SCAN+U can choose the wrong magnetic order, or give one to a crystal that really has none."], "caution": "The crystal's structure or ground state is in some doubt; see the notes after the results.", "structure": {"cell": {"a": 12.379, "b": 6.194, "c": 5.303, "beta": 108.67}, "sites": [["K", "4i", 0.2735, 0, 0.829], ["Ni", "2a", 0, 0, 0], ["Ni", "4h", 0, 0.2564, 0.5], ["F", "4i", 0.0895, 0, 0.4016], ["F", "4i", 0.4017, 0, 0.54], ["F", "8j", 0.0913, 0.2206, 0.8832]], "relaxed_in": "r²SCAN+U (U = 2.4 eV on Ni)", "starting_structure": "a calculated one from the Alexandria database"}, "values": {"band_gap_eV": 6.01, "gap_type": "indirect", "valence_top_at": "zone-boundary point k = (0, 0, 0.5)", "conduction_bottom_at": "near k = (0, 0.45, 0.5)", "least_direct_gap_eV": 6.04, "least_direct_gap_at": "zone-boundary point k = (0, 0, 0.5)", "sizes_of_the_largest_moments_within_atomic_spheres_μB": {"Ni": 1.76}}, "ground_state": {"method": "r²SCAN+U", "program": "dft", "energy_above_hull_meV_per_atom": 59, "band_gap_eV": 4.88, "magnetic_order": "ferromagnetic", "kind_of_order_is_decided_in_this_method": false}, "notes_on_the_results": {"notes": ["Both edges belong to the minority spin.", "The remaining notes are on the crystal's structure and ground state.", "The magnetic order is undecided, since the lowest states are too close to rank with confidence."]}, "run_times": {"this_property": ["HSE06 single point with band energies (13 atoms, 30 k-points, bands at 5 k-points, spin-polarised): 40 s on 16 vCPUs (AMD EPYC)."]}}